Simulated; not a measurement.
{"formula": "BaSr4Au2O8", "space_group": "I4/mmm", "property": "band gap", "method": {"name": "HSE06, without phonons or spin–orbit coupling, but for the values that name the coupling", "program": "dft", "known_error": "In our one test on a compound with trivalent Cu, Ag or Au, the mixed-valent AgO, HSE06's gap was a few tenths of an eV narrower than the measured one, though it often overstates other metals' gaps between d levels."}, "notes": ["If this gap lies between the filled and the empty d levels of Au, excitations within that shell can absorb light far below it.", "The change that spin–orbit coupling makes to the gap is from HSE06 made self-consistent with it.", "Coordinates of k are in the reciprocal axes of the conventional cell."], "structure": {"cell": {"a": 8.434, "c": 6.584}, "sites": [["Ba", "2a", 0, 0, 0], ["Sr", "8h", 0.2784, 0.2784, 0], ["Au", "4d", 0, 0.5, 0.25], ["O", "16n", 0, 0.2603, 0.2432]], "relaxed_in": "r²SCAN", "starting_structure": "a calculated one, made by putting other elements into a structure from the Materials Project or the Crystallography Open Database and relaxing it with the learned potential PET-OMat"}, "values": {"band_gap_eV": 3.02, "gap_type": "direct", "valence_top_at": "zone-boundary point k = (1, 0, 0)", "conduction_bottom_at": "zone-boundary point k = (1, 0, 0)", "least_direct_gap_eV": 3.02, "band_gap_with_spin_orbit_eV": 2.97, "least_direct_gap_with_spin_orbit_eV": 2.97}, "ground_state": {"method": "r²SCAN", "program": "dft", "energy_above_hull_meV_per_atom": 0, "band_gap_eV": 1.79, "band_gap_with_spin_orbit_eV": 1.75, "magnetic_order": "none"}, "notes_on_the_results": {"notes": ["In hindsight, the test on AgO probably shows no error of HSE06's."]}, "run_times": {"this_property": ["HSE06 single point with band energies, 2 runs (15 atoms): 17 s (3×3×3 k-mesh, bands at 1 k-point) and 25 s (45 k-points, bands at 4 k-points) on 16 vCPUs (AMD EPYC).", "HSE06+SOC single point with band energies (15 atoms, 3×3×3 k-mesh, bands at 1 k-point): 2.2 min on 16 vCPUs (AMD EPYC).", "Together these used 47 vCPU-minutes."]}}